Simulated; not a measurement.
{"material": "amorphous SiO₂/largely crystalline HfO₂ with an oxide layer of 75% Li and 25% Pr", "family": "dipole layers between amorphous silica and largely crystalline hafnia", "design": {"dopant": "Pr", "codopant": "Li", "share": 75}, "added_cations_1e14_per_cm2": {"Li": 5.44, "Pr": 1.81}, "method": "Learned potentials made this structure. NEP89 quenched the two films, and PET-MAD relaxed them, and then, with every mass set to 25 u, melted the middle of the stack at 5000 K, held it at 3200 K for 4.5 ps, cooled it to 1400 K in 9 ps and then to 100 K, and relaxed it. r²SCAN in our DFT code at 500 eV (PAW, Γ point, dipole correction) then relaxed it for up to 12 steps, towards 0.12 eV/Å. Atoms tagged 0 stayed where the potentials put them, and those tagged 2 moved as one body. The undoped stacks' and crystalline oxides' values were calculated beforehand in our DFT code, with the same PAW files. A threshold shift is the vacuum step of a blank, which is the same stack with a layer of HfO₂, less this stack's. The learned potential is poor for open 4f shells, so it melted La in place of Pr, and only the DFT relaxation tells the two apart. There Pr is trivalent, with its 4f electrons held in the core, so their levels are left out of the gap.", "check_against_measurements": "This method missed its check: for six elements, differences between mean shifts were 0.32 V off, where 0.25 was allowed and predicting no change gives 0.44. That supports a large change's direction, and not its size. The other quantities are unchecked. No measured shift was compared for Li. No measured shift was compared for Pr.", "limits": "There is no silicon channel, gate metal or fixed charge, and the layer was put at the interface by hand. The potentials have no explicit long-range electrostatics. PET-MAD's energies favour large dipoles more than r²SCAN's do, so it probably exaggerates differences between layers. The slab's free faces can set its gap. The melt's height is fixed by an assumed volume for each oxide, which the added thickness mostly repeats.", "note": "This is one small glass. Its step scatters from glass to glass by 0.6 to 1.2 V, depending on the layer, so only the mean of many is a prediction. A state's shares are as our DFT code divides it among the atoms, and another division would give other shares.", "caution": "Some of these results are doubtful; see the notes after them.", "zero_of_the_shifts": "The blank only adds HfO₂ to HfO₂, which should shift nothing, yet its vacuum step lies 0.26 ± 0.05 V from that of the stack with no layer, for an unknown cause. So the zero of these shifts is unsure by about that much, and those from the blank were mostly more negative than the measured ones.", "threshold_shift_of_all_cells_V": {"mean": -0.906, "standard_error": 0.068, "cells": 128, "mean_from_the_stack_with_no_layer": -0.641}, "r2SCAN": {"vacuum_step_hafnia_less_silica_eV": -1.171, "slab_gap_eV": 4.106, "highest_filled_state_shares": {"O": 0.93, "Si": 0.03, "Hf": 0.0, "Li": 0.03, "Pr": 0.0}, "lowest_empty_state_shares": {"O": 0.43, "Si": 0.0, "Hf": 0.54, "Li": 0.01, "Pr": 0.01}, "threshold_shift_V": -0.67, "largest_force_left_eV_per_angstrom": 0.102, "dopants": {"Li": {"effective_coordination_number": 3.2, "oxygen_bond_angstrom": 1.944, "share_of_its_oxygens_on_Si": 0.68, "share_of_its_oxygens_on_Hf": 0.47}, "Pr": {"effective_coordination_number": 5.44, "oxygen_bond_angstrom": 2.398, "share_of_its_oxygens_on_Si": 0.7, "share_of_its_oxygens_on_Hf": 0.5}}, "Si_O_Si_bridges": 40, "oxygens_on_one_Si": 16, "O_O_bonds": 0}, "structure_from_the_learned_potentials": {"cell_angstrom": [10.5, 10.5, 28.0], "elements": "O Si O Si O O Si Si O Si O Si O O O O Si O O O O Si Si O O O Si O O O O O Si O O O O Si O O O O Si O O Si Si Si O O O Si O O Si O O O O O O Si Si O O O O O Si Si Si Si O Hf O O Hf O O O Hf Hf O O O Hf O Hf O Hf O O Hf O O O O Hf O O O O O Hf Hf O O Hf Hf O O Hf Hf O Hf O O Hf O O O O O O O O Hf O Hf O Hf O O O O O O Hf O O O Hf Hf Hf O Li O Li O Li O Li O Pr Li O Li Pr", "tags": "00111000011111000101011110011001010101110110101111110011011000000000001111222222211212111121222212111111212122222222212111122221112212121111211111111111111111", "positions_angstrom": [[10.264, 2.8, 5.42], [2.263, 7.018, 6.964], [1.746, 4.257, 13.482], [8.578, 0.638, 11.315], [3.784, 7.573, 11.146], [3.798, 2.827, 8.209], [10.419, 5.594, 7.46], [8.931, 3.667, 5.929], [3.517, 6.931, 5.961], [4.876, 8.519, 11.757], [7.416, 0.752, 10.142], [4.118, 2.53, 9.787], [10.18, 5.533, 14.416], [2.965, 2.508, 10.898], [2.628, 7.058, 8.545], [5.298, 7.05, 7.785], [6.586, 6.3, 8.377], [8.095, 9.893, 12.187], [7.691, 7.498, 8.442], [8.806, 7.136, 10.798], [1.378, 5.684, 6.781], [8.558, 5.374, 14.665], [8.168, 7.826, 16.43], [9.134, 2.764, 9.962], [4.289, 4.225, 15.225], [4.754, 1.205, 6.268], [3.985, 2.627, 6.605], [0.991, 8.784, 10.94], [9.932, 8.243, 13.212], [5.816, 10.239, 8.238], [1.142, 0.468, 6.05], [5.961, 7.884, 12.796], [9.658, 3.0, 8.49], [7.323, 2.376, 18.202], [2.437, 2.69, 6.056], [2.862, 0.897, 14.074], [10.167, 6.987, 8.236], [6.0, 4.714, 11.029], [5.317, 3.524, 10.175], [1.1, 6.525, 12.3], [7.506, 3.908, 5.142], [9.319, 9.164, 9.316], [6.015, 0.054, 9.783], [3.308, 9.922, 7.36], [7.51, 4.266, 11.368], [5.055, 7.336, 6.198], [0.204, 9.77, 9.839], [9.048, 7.594, 9.262], [6.156, 5.918, 9.905], [5.803, 9.16, 10.562], [10.143, 0.498, 10.74], [0.528, 5.143, 13.013], [1.452, 8.335, 6.456], [1.031, 9.946, 8.457], [0.855, 8.154, 12.503], [4.726, 1.01, 10.085], [5.306, 8.948, 5.974], [10.012, 4.316, 12.051], [5.171, 4.923, 12.394], [5.923, 6.235, 5.332], [10.247, 4.506, 8.642], [1.723, 9.815, 7.035], [6.281, 4.722, 5.904], [6.855, 5.044, 7.393], [4.933, 3.802, 5.976], [8.547, 2.899, 7.312], [9.44, 5.187, 6.239], [0.447, 2.175, 7.905], [0.943, 2.064, 6.335], [4.836, 10.209, 6.933], [3.232, 9.836, 13.871], [8.837, 3.394, 11.435], [7.79, 6.089, 13.446], [4.045, 9.035, 17.248], [0.649, 6.341, 22.794], [0.644, 8.783, 22.856], [9.398, 2.395, 22.433], [2.394, 6.39, 20.835], [4.144, 6.34, 22.792], [2.396, 1.143, 20.851], [2.395, 7.636, 22.424], [3.932, 4.026, 17.19], [5.592, 10.348, 17.079], [9.395, 9.115, 21.042], [4.077, 5.215, 19.034], [5.898, 2.395, 22.433], [5.914, 4.797, 17.255], [5.926, 0.976, 18.677], [2.338, 10.468, 17.156], [2.389, 6.638, 18.723], [5.892, 6.394, 20.835], [9.707, 0.013, 17.138], [0.648, 4.977, 21.317], [2.396, 3.861, 21.036], [7.646, 8.783, 22.858], [0.646, 3.539, 22.852], [7.684, 0.045, 19.242], [9.395, 7.639, 22.426], [0.745, 2.417, 19.11], [9.795, 7.81, 16.751], [2.21, 7.915, 17.072], [9.551, 2.752, 17.243], [4.332, 2.382, 18.375], [9.43, 6.578, 18.746], [4.146, 10.229, 21.334], [0.693, 10.445, 19.23], [9.398, 6.391, 20.839], [0.688, 3.828, 17.739], [7.647, 10.231, 21.336], [5.897, 3.865, 21.038], [7.647, 1.097, 22.81], [2.396, 2.392, 22.434], [0.646, 10.229, 21.334], [9.4, 3.861, 21.034], [7.649, 4.977, 21.315], [0.649, 1.096, 22.81], [4.144, 8.781, 22.854], [9.339, 1.218, 18.628], [4.147, 1.095, 22.809], [9.689, 5.22, 17.279], [0.576, 7.755, 19.025], [2.223, 5.244, 17.18], [2.25, 2.68, 16.993], [5.897, 9.119, 21.046], [7.649, 3.54, 22.848], [5.896, 1.147, 20.851], [5.895, 7.637, 22.424], [5.215, 7.33, 16.738], [8.095, 7.942, 12.498], [7.538, 8.669, 15.259], [4.146, 4.977, 21.317], [2.395, 9.116, 21.043], [7.718, 5.272, 19.1], [9.397, 1.142, 20.853], [4.064, 10.427, 19.186], [7.644, 6.342, 22.788], [4.073, 9.165, 15.077], [2.495, 1.316, 18.711], [0.68, 5.231, 19.255], [7.655, 7.633, 18.018], [4.145, 3.538, 22.85], [7.894, 4.049, 17.244], [0.659, 9.247, 17.603], [5.788, 6.455, 18.522], [7.882, 6.247, 15.916], [2.134, 1.252, 15.752], [4.135, 7.752, 18.905], [2.157, 7.096, 10.31], [8.019, 3.949, 15.166], [3.202, 0.55, 11.215], [4.154, 9.841, 12.482], [0.66, 6.498, 15.994], [8.6, 1.996, 12.232], [3.587, 3.167, 13.201], [4.208, 7.39, 9.32], [1.94, 8.883, 13.466], [6.13, 9.803, 15.368], [5.544, 6.248, 14.633]]}, "structure_after_r2SCAN": {"cell_angstrom": [10.5, 10.5, 28.0], "elements": "O Si O Si O O Si Si O Si O Si O O O O Si O O O O Si Si O O O Si O O O O O Si O O O O Si O O O O Si O O Si Si Si O O O Si O O Si O O O O O O Si Si O O O O O Si Si Si Si O Hf O O Hf O O O Hf Hf O O O Hf O Hf O Hf O O Hf O O O O Hf O O O O O Hf Hf O O Hf Hf O O Hf Hf O Hf O O Hf O O O O O O O O Hf O Hf O Hf O O O O O O Hf O O O Hf Hf Hf O Li O Li O Li O Li O Pr Li O Li Pr", "tags": "00111000011111000101011110011001010101110110101111110011011000000000001111222222211212111121222212111111212122222222212111122221112212121111211111111111111111", "positions_angstrom": [[10.264, 2.8, 5.42], [2.263, 7.018, 6.964], [1.846, 4.294, 13.394], [8.599, 0.663, 11.314], [3.85, 7.481, 11.098], [3.798, 2.827, 8.209], [10.419, 5.594, 7.46], [8.931, 3.667, 5.929], [3.517, 6.931, 5.961], [4.942, 8.455, 11.66], [7.437, 0.758, 10.141], [4.206, 2.514, 9.748], [10.286, 5.569, 14.212], [3.043, 2.553, 10.84], [2.628, 7.058, 8.545], [5.298, 7.05, 7.785], [6.586, 6.3, 8.377], [8.094, 9.957, 12.225], [7.691, 7.498, 8.442], [8.832, 7.208, 10.81], [1.378, 5.684, 6.781], [8.684, 5.341, 14.43], [8.342, 7.782, 16.13], [9.171, 2.696, 9.948], [4.479, 4.13, 14.985], [4.754, 1.205, 6.268], [3.985, 2.627, 6.605], [1.039, 8.786, 10.872], [10.038, 8.26, 13.158], [5.816, 10.239, 8.238], [1.142, 0.468, 6.05], [5.998, 7.854, 12.744], [9.658, 3.0, 8.49], [7.508, 2.301, 17.87], [2.437, 2.69, 6.056], [2.921, 0.882, 13.822], [10.167, 6.987, 8.236], [6.08, 4.654, 10.944], [5.476, 3.44, 10.07], [1.184, 6.533, 12.138], [7.506, 3.908, 5.142], [9.314, 9.189, 9.28], [6.052, 0.031, 9.776], [3.308, 9.922, 7.36], [7.61, 4.29, 11.269], [5.055, 7.336, 6.198], [0.203, 9.768, 9.823], [9.05, 7.612, 9.263], [6.143, 5.906, 9.886], [5.897, 9.101, 10.499], [10.162, 0.472, 10.766], [0.642, 5.147, 12.847], [1.452, 8.335, 6.456], [1.031, 9.946, 8.457], [0.931, 8.152, 12.414], [4.756, 0.981, 10.078], [5.306, 8.948, 5.974], [10.131, 4.294, 11.912], [5.224, 4.818, 12.289], [5.923, 6.235, 5.332], [10.247, 4.506, 8.642], [1.723, 9.815, 7.035], [6.281, 4.722, 5.904], [6.855, 5.044, 7.393], [4.933, 3.802, 5.976], [8.547, 2.899, 7.312], [9.44, 5.187, 6.239], [0.447, 2.175, 7.905], [0.943, 2.064, 6.335], [4.836, 10.209, 6.933], [3.33, 9.823, 13.675], [8.906, 3.388, 11.391], [7.876, 6.048, 13.243], [4.245, 8.995, 16.948], [0.855, 6.253, 22.424], [0.85, 8.694, 22.485], [9.605, 2.306, 22.062], [2.601, 6.302, 20.465], [4.351, 6.251, 22.422], [2.602, 1.054, 20.481], [2.601, 7.548, 22.054], [4.122, 3.943, 16.924], [5.839, 10.26, 16.728], [9.601, 9.027, 20.672], [4.272, 5.143, 18.704], [6.104, 2.306, 22.063], [6.095, 4.739, 16.946], [6.136, 0.89, 18.318], [2.515, 10.408, 16.794], [2.59, 6.573, 18.375], [6.099, 6.306, 20.464], [9.928, -0.034, 16.761], [0.854, 4.889, 20.947], [2.602, 3.772, 20.665], [7.853, 8.694, 22.487], [0.852, 3.451, 22.481], [7.895, -0.038, 18.874], [9.602, 7.55, 22.055], [0.944, 2.347, 18.759], [9.967, 7.754, 16.429], [2.42, 7.845, 16.729], [9.731, 2.695, 16.914], [4.526, 2.287, 18.054], [9.646, 6.518, 18.39], [4.352, 10.141, 20.963], [0.893, 10.366, 18.864], [9.605, 6.302, 20.468], [0.876, 3.754, 17.39], [7.853, 10.142, 20.965], [6.104, 3.777, 20.668], [7.854, 1.009, 22.44], [2.603, 2.304, 22.063], [0.852, 10.141, 20.964], [9.606, 3.772, 20.663], [7.856, 4.888, 20.944], [0.856, 1.007, 22.44], [4.35, 8.693, 22.483], [9.53, 1.142, 18.26], [4.354, 1.007, 22.438], [9.894, 5.159, 16.928], [0.784, 7.693, 18.675], [2.422, 5.176, 16.848], [2.439, 2.605, 16.654], [6.103, 9.031, 20.675], [7.856, 3.451, 22.478], [6.103, 1.058, 20.481], [6.102, 7.549, 22.054], [5.424, 7.301, 16.426], [8.152, 8.02, 12.559], [7.76, 8.566, 14.876], [4.352, 4.888, 20.946], [2.601, 9.027, 20.672], [7.928, 5.22, 18.74], [9.603, 1.053, 20.482], [4.26, 10.334, 18.806], [7.85, 6.254, 22.418], [4.235, 9.189, 14.834], [2.682, 1.237, 18.348], [0.873, 5.162, 18.895], [7.841, 7.631, 17.716], [4.352, 3.45, 22.479], [8.074, 3.988, 16.949], [0.859, 9.18, 17.244], [5.987, 6.406, 18.189], [8.02, 6.192, 15.695], [2.086, 1.196, 15.446], [4.332, 7.677, 18.591], [2.187, 7.054, 10.304], [8.149, 3.904, 14.88], [3.203, 0.578, 11.137], [4.205, 9.815, 12.281], [0.89, 6.44, 15.702], [8.635, 2.026, 12.229], [3.642, 3.112, 13.069], [4.222, 7.261, 9.306], [2.04, 8.843, 13.375], [6.295, 9.694, 14.992], [5.71, 6.075, 14.415]]}, "notes_on_the_results": {"known_limit": "Where our DFT code holds a lanthanide's 4f shell in the core, it uses pslibrary's PAW files with an added f projector. That projector was set by agreement with VASP, so a repeat in VASP isn't wholly independent. "}, "run_times": ["melt and quench of 2 cells with the learned potential PET-MAD, 64 runs (158 atoms): 2,025 to 6,160 s each on 4 vCPUs (AMD EPYC, Intel Xeon).", "r²SCAN relaxation in our DFT code, 128 runs (158 atoms): 114 to 981 s each on 16 vCPUs (AMD EPYC, Intel Xeon).", "HSE06 single point in our DFT code, 4 runs (158 atoms): 711 to 928 s each on 16 vCPUs (Intel Xeon)."]}